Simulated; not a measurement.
{"formula": "AsSe", "space_group": "P-3m1", "property": "relaxed structure and formation energy", "method": {"name": "r²SCAN+rVV10", "program": "dft", "known_error": "On layered crystals in our tests, it missed measured formation enthalpies by 0.08 eV per atom and volumes by 1.9% on average. Its competing phases and elements may have used one too. Put on one zero, their energies agreed within 0.13 meV per atom in nine of ten, but about one magnetic run in fifty ended in another state."}, "notes": ["The hull is built from a list of measured and predicted phases of these elements, in the same method. Most of those were relaxed by a learned potential and then loosely by DFT, which in a few left the potential's cell as it was.", "A label such as As1 counts that element's sites, in the structure's order.", "The formation energy is relative to grey As and trigonal Se."], "caution": "Some of these results are doubtful; see the notes after them.", "values": {"formation_energy_eV_per_atom": -0.079, "energy_above_hull_meV_per_atom": 35, "cohesive_energy_eV_per_atom": 2.96, "band_gap_eV": 0.0, "states_at_fermi_level_per_eV_per_atom": 0.011, "unenhanced_sommerfeld_coefficient_mJ_per_K2_per_mol_of_atoms": 0.03, "density_g_per_cm3": 5.55, "volume_Å3_per_atom": 23.0, "magnetic_order": "none", "dimensions_of_bonding": 2, "is_polar": false, "nearest_neighbours_Å": {"As–As": 2.53, "As–Se": 2.61}, "neighbours": {"As1": "6 Se (3 at 2.61 and 3 at 2.79 Å) [AsSe₆ octahedron, angles 85 to 92°]", "As2": "6 Se (3 at 2.62 and 3 at 2.79 Å) [AsSe₆ octahedron, angles 85 to 92°]", "As3": "3 As at 2.53 Å", "Se1": "3 As at 2.62 Å", "Se2": "3 As at 2.61 Å", "Se3": "6 As at 2.79 Å"}, "lowest_mixture_of_other_formulas": [{"formula": "As2Se3", "space_group": "P2_1/c", "share_of_atoms": 0.833, "formation_energy_eV_per_atom": -0.137, "structure_is_from": "the Materials Project"}, {"formula": "As", "share_of_atoms": 0.167}], "energy_above_that_mixture_meV_per_atom": 35}, "measured": ["Measured on As4Se4 (monoclinic, P21/c): density 4.811 g/cm³.", "Measured on As4Se4 (monoclinic, P21/c): formation enthalpy -154 kJ/mol, or -0.2 eV/atom (298.15 K).", "Measured on As4Se4 (monoclinic, P21/c): formation enthalpy -154 kJ/mol (298.15 K).", "Measured on AsSe (amorphous): optical gap 2.0 eV (approximate).", "Measured on As50Se50 (amorphous): optical gap 1.55 eV (298 K, glass; edge at 15% transmission, 0.178 cm thick (absorption about 8 cm-1), optical transmission).", "Measured on As50Se50 (amorphous): optical gap 1.55 eV (298 K, photon energy where absorption coefficient is about 8 cm-1, optical transmission).", "Measured on AsSe (P21/c): volume 26.61 Å³/atom (diffraction).", "Measured on AsSe (P21/c): volume 26.65 Å³/atom (diffraction).", "Measured on AsSe (P21/c): volume 26.63 Å³/atom (diffraction)."], "structure": {"cell": {"a": 3.76, "c": 22.544}, "sites": [["As", "2c", 0, 0, 0.1303], ["As", "2d", "1/3", "2/3", 0.2856], ["As", "2d", "1/3", "2/3", 0.529], ["Se", "2c", 0, 0, 0.3504], ["Se", "2d", "1/3", "2/3", 0.0658], ["Se", "2d", "1/3", "2/3", 0.7918]], "relaxed_in": "r²SCAN+rVV10", "before_relaxation": {"source": "a guess, made by putting other elements into a known structure and scaling its cell", "space_group": "P-3m1", "cell": {"a": 3.905, "c": 22.3}, "sites": [["As", "2c", 0, 0, 0.1276], ["As", "2d", "1/3", "2/3", 0.2851], ["As", "2d", "1/3", "2/3", 0.5364], ["Se", "2c", 0, 0, 0.3488], ["Se", "2d", "1/3", "2/3", 0.0653], ["Se", "2d", "1/3", "2/3", 0.7927]]}}, "notes_on_the_results": {"notes": ["DFT reaches this structure both by itself and after a learned potential has taken the relaxation's first steps. No distortion of lower symmetry was looked for, except any that an order of spins or orbitals brings, so the crystal may be unstable against one.", "The states at the Fermi level are averaged over about 0.1 eV. The mesh of k-points doesn't resolve so few, so they and the Sommerfeld coefficient are only rough.", "Through their 6 Se, As1 and As2 each share edges with 9 As, and corners with 3 As (As–Se–As 180°).", "The strongest bonds, judged by their lengths, form layers, and the shortest contact between those is As–Se at 3.48 Å.", "Another structure of this formula, a measured one (COD 9013605) in space group P2_1/c, made of separate As₄Se₄ molecules, lies 30 meV per atom below the crystal. That structure has a formation energy of −0.108 eV per atom and 26.9 Å³ per atom, and is listed with 32 atoms in its primitive cell. On its own mesh of k-points, that structure's gap is 1.4 eV in r²SCAN+rVV10.", "No moments survive from a start with parallel spins.", "Any gap is under 0.05 eV, as the valence and conduction bands touch or nearly do. They are at most 0.01 eV apart.", "Its bands, in r²SCAN+rVV10, touch or overlap only slightly, and that functional can close a real gap."]}, "run_times": {"relaxation_and_ground_state": ["The learned potential PET-MAD, first guess at the structure, which DFT may not use (12 atoms): 11 s on 4 vCPUs (Intel Xeon).", "r²SCAN+rVV10 single point, 4 runs (12 atoms): from 7 s (98 k-points, light settings) to 12 s (98 k-points, spin-polarised, light settings) on 4 vCPUs (AMD EPYC), summing to 41 s.", "r²SCAN+rVV10 relaxation, 3 runs (12 atoms): from 9 s (200 k-points, 5 steps) to 22 s (441 k-points, 4 steps) on 16 vCPUs (AMD EPYC), summing to 49 s.", "r²SCAN+rVV10 relaxation, 2 runs (12 atoms, 36 k-points): 16 s (5 steps) and 17 s (7 steps) on 4 vCPUs (AMD EPYC).", "r²SCAN+rVV10 single point with band energies, 3 runs (12 atoms, 144 k-points): from 8 s (bands at 28 k-points) to 26 s (bands at 374 k-points) on 16 vCPUs (AMD EPYC), summing to 44 s.", "Together these used 30 vCPU-minutes."]}}